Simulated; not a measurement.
{"formula": "Hf3Rh4Zn", "space_group": "R-3m", "property": "relaxed structure and formation energy", "method": {"name": "r²SCAN", "program": "dft", "known_error": "On alloys and other crystals with few anions or none in our tests, it missed measured formation enthalpies by 0.05 eV per atom and volumes by 1.5% on average. Its competing phases and elements may have used any of our builds. Put on one zero, their energies agreed within 0.13 meV per atom in nine of ten, but about one magnetic run in fifty ended in another state."}, "notes": ["A learned potential took the relaxation's first steps, and DFT finished it. No distortion of lower symmetry was looked for, except any that an order of spins or orbitals brings, so the crystal may be unstable against one.", "The values with spin–orbit coupling rest on a further run, with no atom moved. All the others leave it out.", "The hull is built from a list of measured and predicted phases of these elements, in the same method. Most of those were relaxed by a learned potential and then loosely by DFT, which in a few left the potential's cell as it was.", "In our tests the cohesive energies of 22 transition metals missed by 0.4 eV per atom on average, and a compound carries its elements' errors in proportion.", "The states at the Fermi level are averaged over about 0.1 eV.", "A label such as Hf1 counts that element's sites, in the structure's order.", "The formation energy is relative to hcp Hf, fcc Rh and hcp Zn.", "Our list of phases has no other structure of this formula, so none was compared."], "structure": {"cell": {"a": 4.514, "c": 22.181}, "sites": [["Hf", "3a", 0, 0, 0], ["Hf", "6c", 0, 0, 0.2435], ["Rh", "6c", 0, 0, 0.1217], ["Rh", "6c", 0, 0, 0.3729], ["Zn", "3b", 0, 0, 0.5]], "relaxed_in": "r²SCAN", "before_relaxation": {"source": "a guess, made by putting other elements into a known structure and scaling its cell", "space_group": "R-3m", "cell": {"a": 4.558, "c": 22.37}, "sites": [["Hf", "3a", 0, 0, 0], ["Hf", "6c", 0, 0, 0.2452], ["Rh", "6c", 0, 0, 0.1181], ["Rh", "6c", 0, 0, 0.3699], ["Zn", "3b", 0, 0, 0.5]]}}, "values": {"formation_energy_eV_per_atom": -0.88, "energy_above_hull_meV_per_atom": 43, "cohesive_energy_eV_per_atom": 6.17, "band_gap_eV": 0.0, "states_at_fermi_level_per_eV_per_atom": 0.79, "unenhanced_sommerfeld_coefficient_mJ_per_K2_per_mol_of_atoms": 1.87, "density_g_per_cm3": 12.89, "volume_Å3_per_atom": 16.31, "magnetic_order": "none", "formation_energy_with_spin_orbit_eV_per_atom": -0.886, "band_gap_with_spin_orbit_eV": 0.0, "states_at_fermi_level_with_spin_orbit_per_eV_per_atom": 0.79, "dimensions_of_bonding": 3, "is_polar": false, "nearest_neighbours_Å": {"Hf–Rh": 2.7, "Rh–Zn": 2.79}, "neighbours": {"Hf1": "8 Rh (2 at 2.70 and 6 at 2.75 Å) and 6 Hf at 3.28 Å", "Hf2": "8 Rh (4 at 2.70, 3 at 2.83 and 1 at 2.87 Å), 3 Zn at 3.11 Å and 3 Hf at 3.28 Å", "Rh1": "5 Hf at 2.70 Å, 3 Zn at 2.79 Å and 3 Rh at 3.18 Å", "Rh2": "7 Hf (3 at 2.75, 3 at 2.83 and 1 at 2.87 Å), 1 Zn at 2.82 Å and 6 Rh (3 at 3.14 and 3 at 3.18 Å)", "Zn": "8 Rh (6 at 2.79 and 2 at 2.82 Å) and 6 Hf at 3.11 Å"}, "lowest_mixture_of_other_formulas": [{"formula": "HfRh", "space_group": "Cmcm", "share_of_atoms": 0.5, "formation_energy_eV_per_atom": -0.946, "structure_is_by_analogy": true}, {"formula": "HfRh2Zn", "space_group": "Fm-3m", "share_of_atoms": 0.5, "formation_energy_eV_per_atom": -0.9, "structure_is_from": "the Materials Project"}], "energy_above_that_mixture_meV_per_atom": 43}, "notes_on_the_results": {"notes": ["No lower state came from starting with parallel or opposed spins."]}, "run_times": {"relaxation_and_ground_state": ["The learned potential PET-MAD, first guess at the structure, which DFT may not use (8 atoms): 13 s on 4 vCPUs (AMD EPYC).", "r²SCAN single point, 11 runs: from 11 s (8 atoms, 256 k-points, light settings) to 57 s (16 atoms, 128 k-points, spin-polarised, light settings) on 4 vCPUs (Intel Xeon), summing to 4.9 min.", "r²SCAN relaxation (8 atoms, 256 k-points, 5 steps): 25 s on 4 vCPUs (Intel Xeon).", "r²SCAN single point with band energies (8 atoms, 392 k-points, bands at 180 k-points): 10 s on 16 vCPUs (Intel Xeon).", "r²SCAN single point with density of states (8 atoms, 196 k-points, 1,568-point k-mesh for the density of states): 30 s on 4 vCPUs (Intel Xeon).", "r²SCAN+SOC single point with density of states (8 atoms, 196 k-points, 1,568-point k-mesh for the density of states): 25 s on 16 vCPUs (Intel Xeon).", "Together these used 33 vCPU-minutes."]}}